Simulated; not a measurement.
{"formula": "MgAl4VO8", "space_group": "R3m", "property": "band gap and magnetic moments under pressure", "method": {"name": "r²SCAN+U (U = 1 eV on V), from cells of slightly less and more volume with the shape and atoms relaxed, at 0 K", "program": "dft", "known_error": "In our tests of r²SCAN on nine mostly stiff crystals without moments, the gap's dE/d ln V was on average 1.0 eV from the measured one and its dE/dP 7 meV per GPa, though a soft crystal's error per GPa can be many times that, and those tests say nothing of a magnet's slopes."}, "notes": ["The remaining notes are on the crystal's structure and ground state.", "In our tests on oxides, the gap in r²SCAN with a U missed measured ones by 0.5 eV on average, and was about as often too wide as too narrow.", "r²SCAN+U can choose the wrong magnetic order, or give one to a crystal that really has none."], "caution": "The crystal's structure or ground state is in some doubt; see the notes after the results.", "values": {"gap_slope_with_pressure_meV_per_GPa": 24.8, "gap_slope_with_log_volume_eV": -5.0, "least_direct_gap_slope_with_log_volume_eV": -5.41, "log_moment_slope_with_log_volume": 0.04, "hydrostatic_bulk_modulus_GPa": 202}, "structure": {"cell": {"a": 5.707, "c": 14.285}, "sites": [["Mg", "3a", 0, 0, 0], ["Al", "3a", 0, 0, 0.2418], ["Al", "9b", 0.171, 0.829, 0.4548], ["V", "3a", 0, 0, 0.623], ["O", "3a", 0, 0, 0.3754], ["O", "3a", 0, 0, 0.8624], ["O", "9b", 0.1544, 0.8456, 0.7189], ["O", "9b", 0.1708, 0.8292, 0.1948]], "relaxed_in": "r²SCAN+U (U = 1 eV on V)", "starting_structure": "a calculated one from the Alexandria database"}, "ground_state": {"method": "r²SCAN+U", "program": "dft", "energy_above_hull_meV_per_atom": 70, "band_gap_eV": 1.47, "magnetic_order": "antiferromagnetic"}, "notes_on_the_results": {"notes": ["With 2% less and more volume (steps of 0.02 in ln V), and the shape and atoms relaxed, in the same magnetic order, the pressure changes by +4.20 and −3.87 GPa, which is a bulk modulus of 202 GPa. Each 1% of volume changes a by 0.34% and c by 0.33%.", "The r²SCAN+U gap changes by +102 meV when squeezed and by −98 meV when stretched, so dE/d ln V is −5.00 eV and dE/dP is 24.8 meV per GPa.", "The least direct gap changes by +110 meV when squeezed and by −106 meV when stretched, so its dE/d ln V is −5.41 eV and its dE/dP is 26.8 meV per GPa.", "The integral of the spin density's size, which is 0.22 μB per atom, changes by −0.07% when squeezed and by +0.07% when stretched, so d ln m/d ln V is 0.04.", "The remaining notes are on the crystal's structure and ground state.", "The lowest calculated mixture of competing phases rests on the fitted energy of V, with which that metal's compounds are usually off by 0.1 eV for each of its atoms, and seldom by over 0.3. Alloys and other metal-rich compounds of V are left out in r²SCAN+U, and one of them might lower the mixture."]}, "run_times": {"this_property": ["r²SCAN+U relaxation in a fixed cell, 5 runs (28 atoms, 196 k-points, spin-polarised): from 29 s (2 steps) to 62 s (5 steps) on 16 vCPUs (AMD EPYC), summing to 3.6 min.", "r²SCAN+U single point with band energies, 3 runs (28 atoms, 196 k-points, spin-polarised): from 18 s (bands at 21 k-points) to 24 s (bands at 34 k-points) on 16 vCPUs (AMD EPYC), summing to 65 s.", "Together these used 75 vCPU-minutes."]}}